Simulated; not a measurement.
{"material": "amorphous Zr₀.₈Al₀.₂O₁.₉ on Ge", "family": "amorphous insulators on silicon, germanium and other cubic channels", "design": {"channel": "Ge", "host": "Zr", "guest": "Al", "share": 0.2, "nitrogen": 0}, "what": "one periodic stack of amorphous Zr₀.₈Al₀.₂O₁.₉ and Ge(001), with two interfaces", "formula": "Al8Zr32Ge88O92", "method": "A stack is periodic, with two abrupt interfaces on Ge(001), and has no native oxide, interlayer, hydrogen or fixed charge. The insulator has just enough extra anions to take the electrons of the faces' cut bonds. The insulator was melted and quenched between the faces by the learned potential PET-MAD, with every mass set to 25 u, under restraints that keep the channel whole, its back bonds free of anions, the anions apart and the film unpolarised. Then r²SCAN relaxed it for up to about eight steps at one k-point, with the channel's inner planes held, and lined up the two sides by the potentials at their atoms. The insulator's edges are medians over 6 cells of the glass alone, which PET-MAD quenched and r²SCAN relaxed. They are from PBE0 with 1/ε∞ of exact exchange, in one snapshot of PET-MAD's zero-point and 300 K vibrations. The channel's edges are HSE06's at r²SCAN's lattice, with the valence edge raised as spin–orbit coupling raises r²SCAN's. The code is our DFT code, but for the channel's lattice and spin–orbit shift and the glass's ε∞, which are VASP's.", "check_against_measurements": {"summary": "This method failed its check, against internal photoemission from one group on 12 channels and photoemission from seven groups on silicon. Between channels, a change in the insulator's conduction edge over the channel's valence edge was 0.68 eV off (root mean square), where 0.5 was allowed and predicting no change gives 0.70. A change of insulator was 0.69 eV off for electrons, against 0.64, and 0.87 for holes, against 0.92. Without silica, both were about twice as far off as predicting no change. Against internal photoemission, the conduction edges of insulators other than silica lay 0.5 eV too low on silicon, on average, and 0.5 eV too high on germanium. Barriers for holes were 0.7 eV too high on average, and Al₂O₃'s and HfO₂'s on silicon 0.9 to 2.3 eV too high. Nine of the alloy channels weren't compared, SiGe among them. The channel's gap, which the barrier for electrons subtracts, is unchecked, as are the density, the permittivity and the bonds.", "properties": {}}, "caveats": ["The potential feels no long-range field, and it sets where the ions near the interface end up, and so the interface's dipole. Melting eight pairs again in r²SCAN moved their mean barriers by up to 0.7 eV, and the standard errors leave that out.", "A stack has a gap if r²SCAN gives it over 0.3 eV at its one k-point. The others are averaged in, and the mean is unsound if they are the majority.", "By our own rule, a cell is partly crystallised if its cations' strongest Bragg peak is over half a perfect crystal's. Glassy ones have 0.15 to 0.4 of it, and some lie between.", "The hybrid's gaps of these glasses can miss those of real films by about 2 eV either way. Silica's is 9.9 eV against a measured 8.9 (Afanas'ev and Stesmans, 2000)."], "this_stack": {"electron_barrier_ev": 2.28, "hole_barrier_ev": 2.898, "r2scan_gap_at_one_k_point_ev": 0.813}, "mean_of_all_stacks": {"electron_barrier_ev": 2.214, "hole_barrier_ev": 2.964, "percent_with_a_gap": 90.0}, "partly_crystallised": false, "strongest_bragg_peak_of_the_cations": 0.181, "mean_atom_of_the_channel_faces": {"bonds_to_insulator_anions": 2.062, "bonds_to_insulator_cations": 0.0, "bonds_along_the_face": 0.0, "share_with_under_four_bonds": 0.0}, "largest_force_left_ev_angstrom": 0.129, "quench_ps": 14.1, "structure_from_learned_potential": {"lattice_angstrom": [[11.361, 0.0, 0.0], [0.0, 11.361, 0.0], [0.0, 0.0, 30.32]], "sites_fractional": [["Ge", 0.0253, 0.0131, 0.4711], ["Ge", 0.23, 0.2378, 0.4694], ["Ge", 0.0344, 0.5204, 0.476], ["Ge", 0.2264, 0.7382, 0.4622], ["Ge", 0.5224, 0.0018, 0.4687], ["Ge", 0.7228, 0.2278, 0.4661], ["Ge", 0.532, 0.529, 0.4725], ["Ge", 0.7315, 0.745, 0.4665], ["Ge", 0.1264, 0.3795, 0.423], ["Ge", 0.3746, 0.1234, 0.4259], ["Ge", 0.1178, 0.8768, 0.418], ["Ge", 0.3793, 0.624, 0.4242], ["Ge", 0.6193, 0.3763, 0.4225], ["Ge", 0.878, 0.1226, 0.425], ["Ge", 0.6212, 0.8694, 0.4163], ["Ge", 0.8801, 0.6228, 0.4281], ["Ge", 0.9987, 0.2518, 0.3769], ["Ge", 0.2528, 0.0006, 0.3757], ["Ge", 0.9935, 0.7467, 0.3754], ["Ge", 0.254, 0.5003, 0.3762], ["Ge", 0.4957, 0.2495, 0.3761], ["Ge", 0.7533, 0.0014, 0.3755], ["Ge", 0.494, 0.7461, 0.3734], ["Ge", 0.7534, 0.4999, 0.3778], ["Ge", 0.125, 0.125, 0.3279], ["Ge", 0.375, 0.375, 0.3279], ["Ge", 0.125, 0.625, 0.3279], ["Ge", 0.375, 0.875, 0.3279], ["Ge", 0.625, 0.125, 0.3279], ["Ge", 0.875, 0.375, 0.3279], ["Ge", 0.625, 0.625, 0.3279], ["Ge", 0.875, 0.875, 0.3279], ["Ge", 0.0, 0.0, 0.281], ["Ge", 0.25, 0.25, 0.281], ["Ge", 0.0, 0.5, 0.281], ["Ge", 0.25, 0.75, 0.281], ["Ge", 0.5, 0.0, 0.281], ["Ge", 0.75, 0.25, 0.281], ["Ge", 0.5, 0.5, 0.281], ["Ge", 0.75, 0.75, 0.281], ["Ge", 0.125, 0.375, 0.2342], ["Ge", 0.375, 0.125, 0.2342], ["Ge", 0.125, 0.875, 0.2342], ["Ge", 0.375, 0.625, 0.2342], ["Ge", 0.625, 0.375, 0.2342], ["Ge", 0.875, 0.125, 0.2342], ["Ge", 0.625, 0.875, 0.2342], ["Ge", 0.875, 0.625, 0.2342], ["Ge", 0.0, 0.25, 0.1874], ["Ge", 0.25, 0.0, 0.1874], ["Ge", 0.0, 0.75, 0.1874], ["Ge", 0.25, 0.5, 0.1874], ["Ge", 0.5, 0.25, 0.1874], ["Ge", 0.75, 0.0, 0.1874], ["Ge", 0.5, 0.75, 0.1874], ["Ge", 0.75, 0.5, 0.1874], ["Ge", 0.125, 0.125, 0.1405], ["Ge", 0.375, 0.375, 0.1405], ["Ge", 0.125, 0.625, 0.1405], ["Ge", 0.375, 0.875, 0.1405], ["Ge", 0.625, 0.125, 0.1405], ["Ge", 0.875, 0.375, 0.1405], ["Ge", 0.625, 0.625, 0.1405], ["Ge", 0.875, 0.875, 0.1405], ["Ge", 0.0091, 0.9968, 0.0919], ["Ge", 0.2567, 0.2492, 0.09], ["Ge", 0.0068, 0.4972, 0.0962], ["Ge", 0.2585, 0.7454, 0.0886], ["Ge", 0.502, 0.9971, 0.0911], ["Ge", 0.7565, 0.2452, 0.0946], ["Ge", 0.4943, 0.502, 0.0921], ["Ge", 0.7505, 0.752, 0.0954], ["Ge", 0.1442, 0.3991, 0.047], ["Ge", 0.3826, 0.1197, 0.0406], ["Ge", 0.1367, 0.8767, 0.0424], ["Ge", 0.3821, 0.6165, 0.0348], ["Ge", 0.6268, 0.3729, 0.0529], ["Ge", 0.8929, 0.1324, 0.0469], ["Ge", 0.6318, 0.8681, 0.0446], ["Ge", 0.884, 0.6281, 0.0558], ["Ge", 0.0317, 0.2616, 0.0041], ["Ge", 0.2828, 0.9723, 0.9908], ["Ge", 0.0063, 0.7368, 0.0054], ["Ge", 0.2424, 0.5058, 0.9804], ["Ge", 0.5388, 0.2356, 0.0008], ["Ge", 0.7535, 0.0144, 0.0044], ["Ge", 0.5545, 0.7118, 0.9921], ["Ge", 0.7631, 0.4963, 0.0142], ["O", 0.5789, 0.7584, 0.6861], ["O", 0.1052, 0.149, 0.8811], ["Al", 0.8815, 0.8913, 0.9214], ["O", 0.262, 0.6328, 0.6695], ["Zr", 0.8202, 0.0869, 0.6889], ["Zr", 0.4479, 0.2384, 0.8291], ["O", 0.5952, 0.2892, 0.7857], ["O", 0.7811, 0.9909, 0.9472], ["O", 0.1078, 0.2144, 0.5814], ["O", 0.4722, 0.0671, 0.667], ["Zr", 0.7187, 0.142, 0.804], ["Zr", 0.9652, 0.7594, 0.7295], ["O", 0.8207, 0.6873, 0.6966], ["Zr", 0.6726, 0.1287, 0.9125], ["Zr", 0.6981, 0.8522, 0.8309], ["O", 0.6266, 0.227, 0.8589], ["Zr", 0.5775, 0.5367, 0.5813], ["O", 0.2336, 0.5464, 0.9241], ["O", 0.9868, 0.3988, 0.8608], ["Zr", 0.2656, 0.6089, 0.7462], ["O", 0.8004, 0.7991, 0.8857], ["O", 0.0049, 0.4544, 0.528], ["Zr", 0.3348, 0.4174, 0.6534], ["O", 0.15, 0.16, 0.9922], ["Zr", 0.175, 0.8193, 0.6448], ["O", 0.6422, 0.0967, 0.4854], ["O", 0.3261, 0.7828, 0.598], ["O", 0.5174, 0.937, 0.525], ["O", 0.9046, 0.6417, 0.7759], ["Zr", 0.0872, 0.5474, 0.6644], ["Zr", 0.7041, 0.9704, 0.5503], ["O", 0.73, 0.455, 0.8997], ["O", 0.287, 0.0046, 0.742], ["O", 0.7342, 0.5704, 0.6183], ["O", 0.708, 0.2209, 0.663], ["O", 0.581, 0.5308, 0.7801], ["O", 0.3154, 0.0725, 0.5612], ["Zr", 0.0874, 0.6385, 0.9057], ["Al", 0.955, 0.21, 0.7656], ["O", 0.3184, 0.3626, 0.9599], ["O", 0.4756, 0.3242, 0.6802], ["O", 0.9715, 0.8854, 0.772], ["Al", 0.4006, 0.9727, 0.7045], ["O", 0.7461, 0.8763, 0.6014], ["Zr", 0.7419, 0.5901, 0.7545], ["O", 0.2755, 0.2969, 0.5194], ["O", 0.9173, 0.0652, 0.6352], ["O", 0.0502, 0.3188, 0.9476], ["O", 0.8999, 0.1613, 0.8189], ["O", 0.0991, 0.8722, 0.7017], ["O", 0.6663, 0.6352, 0.8538], ["O", 0.0978, 0.6298, 0.9803], ["O", 0.3431, 0.2417, 0.8868], ["O", 0.7421, 0.3027, 0.5154], ["O", 0.6938, 0.9813, 0.7786], ["Zr", 0.0214, 0.3747, 0.5853], ["Zr", 0.1082, 0.9965, 0.7543], ["Al", 0.2692, 0.2168, 0.5686], ["O", 0.1981, 0.3979, 0.6979], ["O", 0.4362, 0.0748, 0.817], ["O", 0.8359, 0.0917, 0.5504], ["Zr", 0.4307, 0.7115, 0.6487], ["O", 0.0052, 0.3599, 0.7612], ["Al", 0.4254, 0.3513, 0.9162], ["O", 0.8505, 0.4018, 0.9828], ["O", 0.729, 0.023, 0.8601], ["O", 0.1063, 0.8098, 0.9105], ["O", 0.7619, 0.8511, 0.5067], ["O", 0.1688, 0.45, 0.6141], ["O", 0.0426, 0.7005, 0.6399], ["Zr", 0.6434, 0.4576, 0.84], ["O", 0.2863, 0.8378, 0.5008], ["O", 0.4919, 0.4909, 0.5262], ["Zr", 0.7163, 0.7471, 0.6438], ["O", 0.6264, 0.3717, 0.6035], ["O", 0.3417, 0.8537, 0.675], ["O", 0.6915, 0.7607, 0.7705], ["O", 0.5322, 0.855, 0.8439], ["O", 0.1329, 0.9434, 0.603], ["Al", 0.6395, 0.875, 0.7343], ["O", 0.3218, 0.876, 0.8698], ["Zr", 0.5359, 0.1996, 0.6346], ["O", 0.3845, 0.8622, 0.9722], ["Zr", 0.4604, 0.8792, 0.9096], ["O", 0.3701, 0.3119, 0.7744], ["O", 0.5437, 0.2815, 0.9445], ["O", 0.4827, 0.415, 0.8678], ["Zr", 0.1932, 0.3267, 0.7589], ["O", 0.0097, 0.9556, 0.5236], ["O", 0.1825, 0.9544, 0.8151], ["Al", 0.9491, 0.1324, 0.8729], ["O", 0.7421, 0.9271, 0.6933], ["O", 0.857, 0.3036, 0.595], ["O", 0.4417, 0.5354, 0.6237], ["O", 0.1207, 0.1334, 0.4855], ["O", 0.5749, 0.7473, 0.9346], ["O", 0.9465, 0.449, 0.6453], ["Zr", 0.3672, 0.9121, 0.8011], ["O", 0.9068, 0.7998, 0.9672], ["Zr", 0.3505, 0.9092, 0.5531], ["Zr", 0.8943, 0.3888, 0.916], ["O", 0.9143, 0.5813, 0.9171], ["O", 0.6905, 0.4592, 0.7063], ["O", 0.1191, 0.1738, 0.7768], ["O", 0.3186, 0.7469, 0.7756], ["O", 0.2521, 0.032, 0.9356], ["O", 0.66, 0.1369, 0.9874], ["O", 0.678, 0.5987, 0.9792], ["O", 0.9681, 0.9828, 0.8884], ["O", 0.4928, 0.9151, 0.7456], ["Zr", 0.7428, 0.6398, 0.9123], ["O", 0.528, 0.0315, 0.918], ["O", 0.7994, 0.1972, 0.7465], ["O", 0.6278, 0.1317, 0.5811], ["O", 0.8477, 0.2117, 0.9067], ["O", 0.3616, 0.2764, 0.6105], ["O", 0.979, 0.0985, 0.7221], ["Zr", 0.009, 0.0552, 0.5806], ["O", 0.074, 0.6248, 0.8423], ["O", 0.5636, 0.7132, 0.6014], ["O", 0.6411, 0.6341, 0.4928], ["O", 0.135, 0.6351, 0.4907], ["O", 0.4013, 0.5164, 0.7181], ["O", 0.0896, 0.6246, 0.7268], ["Al", 0.7519, 0.2226, 0.5645], ["Zr", 0.5293, 0.3986, 0.7384], ["Zr", 0.1567, 0.9555, 0.881], ["O", 0.797, 0.4651, 0.8022], ["Zr", 0.7639, 0.4023, 0.6466], ["O", 0.1915, 0.4843, 0.7876], ["Zr", 0.2012, 0.2149, 0.9303], ["Zr", 0.9923, 0.5, 0.8072]]}, "structure_after_r2scan": {"lattice_angstrom": [[11.361, 0.0, 0.0], [0.0, 11.361, 0.0], [0.0, 0.0, 30.32]], "sites_fractional": [["Ge", 0.0202, 0.0103, 0.47], ["Ge", 0.2282, 0.2325, 0.469], ["Ge", 0.031, 0.5155, 0.4753], ["Ge", 0.2222, 0.732, 0.4614], ["Ge", 0.5208, 0.0004, 0.4661], ["Ge", 0.7196, 0.2266, 0.4668], ["Ge", 0.5306, 0.5257, 0.4701], ["Ge", 0.7296, 0.7435, 0.4645], ["Ge", 0.1258, 0.3761, 0.4231], ["Ge", 0.3724, 0.1213, 0.4256], ["Ge", 0.1152, 0.8733, 0.4181], ["Ge", 0.3775, 0.6223, 0.4238], ["Ge", 0.6201, 0.3733, 0.4216], ["Ge", 0.875, 0.1225, 0.4257], ["Ge", 0.6206, 0.868, 0.4151], ["Ge", 0.8796, 0.6215, 0.4282], ["Ge", 0.9973, 0.2497, 0.3764], ["Ge", 0.2505, 0.998, 0.3753], ["Ge", 0.9922, 0.7445, 0.3745], ["Ge", 0.2518, 0.4986, 0.3755], ["Ge", 0.4948, 0.2476, 0.3754], ["Ge", 0.7525, 0.0016, 0.3749], ["Ge", 0.4924, 0.7448, 0.3725], ["Ge", 0.753, 0.4994, 0.377], ["Ge", 0.125, 0.125, 0.3279], ["Ge", 0.375, 0.375, 0.3279], ["Ge", 0.125, 0.625, 0.3279], ["Ge", 0.375, 0.875, 0.3279], ["Ge", 0.625, 0.125, 0.3279], ["Ge", 0.875, 0.375, 0.3279], ["Ge", 0.625, 0.625, 0.3279], ["Ge", 0.875, 0.875, 0.3279], ["Ge", 0.0, 0.0, 0.281], ["Ge", 0.25, 0.25, 0.281], ["Ge", 0.0, 0.5, 0.281], ["Ge", 0.25, 0.75, 0.281], ["Ge", 0.5, 0.0, 0.281], ["Ge", 0.75, 0.25, 0.281], ["Ge", 0.5, 0.5, 0.281], ["Ge", 0.75, 0.75, 0.281], ["Ge", 0.125, 0.375, 0.2342], ["Ge", 0.375, 0.125, 0.2342], ["Ge", 0.125, 0.875, 0.2342], ["Ge", 0.375, 0.625, 0.2342], ["Ge", 0.625, 0.375, 0.2342], ["Ge", 0.875, 0.125, 0.2342], ["Ge", 0.625, 0.875, 0.2342], ["Ge", 0.875, 0.625, 0.2342], ["Ge", 0.0, 0.25, 0.1874], ["Ge", 0.25, 0.0, 0.1874], ["Ge", 0.0, 0.75, 0.1874], ["Ge", 0.25, 0.5, 0.1874], ["Ge", 0.5, 0.25, 0.1874], ["Ge", 0.75, 0.0, 0.1874], ["Ge", 0.5, 0.75, 0.1874], ["Ge", 0.75, 0.5, 0.1874], ["Ge", 0.125, 0.125, 0.1405], ["Ge", 0.375, 0.375, 0.1405], ["Ge", 0.125, 0.625, 0.1405], ["Ge", 0.375, 0.875, 0.1405], ["Ge", 0.625, 0.125, 0.1405], ["Ge", 0.875, 0.375, 0.1405], ["Ge", 0.625, 0.625, 0.1405], ["Ge", 0.875, 0.875, 0.1405], ["Ge", 0.0043, 0.001, 0.0923], ["Ge", 0.2533, 0.2523, 0.0898], ["Ge", 0.0044, 0.5001, 0.0969], ["Ge", 0.2508, 0.7494, 0.0877], ["Ge", 0.4994, 0.9989, 0.0909], ["Ge", 0.7522, 0.2473, 0.0947], ["Ge", 0.4897, 0.5037, 0.0925], ["Ge", 0.746, 0.755, 0.0965], ["Ge", 0.136, 0.4006, 0.0463], ["Ge", 0.3743, 0.1189, 0.0398], ["Ge", 0.1189, 0.8765, 0.0409], ["Ge", 0.3764, 0.6205, 0.0346], ["Ge", 0.6164, 0.3696, 0.0528], ["Ge", 0.8846, 0.133, 0.0462], ["Ge", 0.6309, 0.8723, 0.0446], ["Ge", 0.8736, 0.6256, 0.0575], ["Ge", 0.0223, 0.2633, 0.0054], ["Ge", 0.2659, 0.9752, 0.9914], ["Ge", 0.9829, 0.7352, 0.0048], ["Ge", 0.2385, 0.5079, 0.9815], ["Ge", 0.533, 0.2297, 0.0006], ["Ge", 0.751, 0.0131, 0.0023], ["Ge", 0.5486, 0.7179, 0.9954], ["Ge", 0.7522, 0.4948, 0.0165], ["O", 0.5584, 0.7476, 0.6861], ["O", 0.0938, 0.1539, 0.88], ["Al", 0.8897, 0.8848, 0.9186], ["O", 0.2504, 0.6132, 0.6669], ["Zr", 0.8003, 0.0731, 0.6886], ["Zr", 0.4338, 0.2283, 0.8297], ["O", 0.5646, 0.2422, 0.7772], ["O", 0.7834, 0.988, 0.9458], ["O", 0.0939, 0.2053, 0.5807], ["O", 0.4529, 0.0511, 0.6675], ["Zr", 0.7, 0.1299, 0.8014], ["Zr", 0.9518, 0.7467, 0.7258], ["O", 0.8006, 0.6777, 0.6962], ["Zr", 0.6603, 0.1187, 0.9104], ["Zr", 0.6775, 0.8416, 0.8321], ["O", 0.6085, 0.2176, 0.8566], ["Zr", 0.5666, 0.5227, 0.5813], ["O", 0.2264, 0.559, 0.9263], ["O", 0.9681, 0.3836, 0.8616], ["Zr", 0.2534, 0.5964, 0.7477], ["O", 0.7966, 0.7988, 0.8838], ["O", 0.9972, 0.4481, 0.527], ["Zr", 0.3208, 0.4076, 0.6541], ["O", 0.1402, 0.1624, 0.9931], ["Zr", 0.1582, 0.8082, 0.6439], ["O", 0.6391, 0.0938, 0.4841], ["O", 0.3129, 0.7784, 0.5981], ["O", 0.5102, 0.9341, 0.5219], ["O", 0.8937, 0.6235, 0.7713], ["Zr", 0.0747, 0.5332, 0.6654], ["Zr", 0.6939, 0.9658, 0.5489], ["O", 0.7152, 0.4687, 0.9048], ["O", 0.2686, 0.9914, 0.7426], ["O", 0.7171, 0.5572, 0.6202], ["O", 0.6902, 0.2072, 0.6624], ["O", 0.5671, 0.5115, 0.7819], ["O", 0.3008, 0.0589, 0.5633], ["Zr", 0.0752, 0.644, 0.9079], ["Al", 0.9369, 0.2015, 0.7643], ["O", 0.3056, 0.3669, 0.9597], ["O", 0.4628, 0.3134, 0.6799], ["O", 0.9555, 0.8693, 0.7696], ["Al", 0.3819, 0.9566, 0.7054], ["O", 0.7281, 0.8677, 0.6002], ["Zr", 0.7269, 0.5781, 0.7539], ["O", 0.2707, 0.2854, 0.5205], ["O", 0.8974, 0.0551, 0.6358], ["O", 0.0346, 0.3181, 0.9483], ["O", 0.8796, 0.1597, 0.8176], ["O", 0.0839, 0.8643, 0.7003], ["O", 0.6474, 0.651, 0.8597], ["O", 0.0813, 0.6349, 0.9804], ["O", 0.3304, 0.2398, 0.8888], ["O", 0.728, 0.2995, 0.5168], ["O", 0.6799, 0.9655, 0.7779], ["Zr", 0.0076, 0.3661, 0.5843], ["Zr", 0.0885, 0.9853, 0.7534], ["Al", 0.255, 0.2044, 0.569], ["O", 0.1836, 0.387, 0.6993], ["O", 0.3977, 0.0665, 0.8218], ["O", 0.8188, 0.0904, 0.5517], ["Zr", 0.4137, 0.6983, 0.6475], ["O", 0.9863, 0.3526, 0.7619], ["Al", 0.4142, 0.3483, 0.917], ["O", 0.8394, 0.401, 0.9847], ["O", 0.7067, 0.0132, 0.8589], ["O", 0.053, 0.8219, 0.9117], ["O", 0.7554, 0.8487, 0.5055], ["O", 0.1535, 0.4367, 0.6147], ["O", 0.0247, 0.6889, 0.6433], ["Zr", 0.6253, 0.4812, 0.8461], ["O", 0.2786, 0.8313, 0.501], ["O", 0.4909, 0.4864, 0.5239], ["Zr", 0.6975, 0.7409, 0.6438], ["O", 0.6221, 0.3534, 0.6003], ["O", 0.3231, 0.8352, 0.677], ["O", 0.6696, 0.7445, 0.7717], ["O", 0.5086, 0.8518, 0.8448], ["O", 0.1069, 0.9336, 0.6052], ["Al", 0.6207, 0.8602, 0.7348], ["O", 0.2936, 0.8653, 0.8732], ["Zr", 0.5171, 0.1838, 0.6351], ["O", 0.363, 0.8621, 0.9728], ["Zr", 0.4399, 0.8756, 0.9105], ["O", 0.3508, 0.3102, 0.7777], ["O", 0.5319, 0.2793, 0.945], ["O", 0.4706, 0.4133, 0.8691], ["Zr", 0.1753, 0.3174, 0.7604], ["O", 0.9984, 0.9568, 0.5229], ["O", 0.1606, 0.9456, 0.8152], ["Al", 0.9361, 0.1455, 0.871], ["O", 0.7216, 0.9111, 0.6924], ["O", 0.8462, 0.2937, 0.5959], ["O", 0.4315, 0.5197, 0.6231], ["O", 0.1184, 0.1279, 0.4833], ["O", 0.5621, 0.7528, 0.9379], ["O", 0.9323, 0.4387, 0.6465], ["Zr", 0.3464, 0.9014, 0.8026], ["O", 0.8728, 0.7831, 0.9658], ["Zr", 0.3484, 0.9005, 0.5522], ["Zr", 0.8767, 0.3884, 0.9175], ["O", 0.9077, 0.5774, 0.9184], ["O", 0.6774, 0.4444, 0.7079], ["O", 0.0996, 0.1642, 0.7762], ["O", 0.3007, 0.7344, 0.7785], ["O", 0.2312, 0.0327, 0.9358], ["O", 0.6529, 0.1321, 0.9855], ["O", 0.6703, 0.6057, 0.9831], ["O", 0.9508, 0.9953, 0.8847], ["O", 0.4748, 0.9041, 0.7474], ["Zr", 0.742, 0.652, 0.9183], ["O", 0.5127, 0.0263, 0.9192], ["O", 0.7827, 0.1874, 0.7448], ["O", 0.6081, 0.1208, 0.581], ["O", 0.8287, 0.2139, 0.9059], ["O", 0.3451, 0.2634, 0.6118], ["O", 0.9609, 0.0871, 0.7217], ["Zr", 0.9911, 0.0493, 0.581], ["O", 0.0554, 0.6157, 0.8454], ["O", 0.5488, 0.701, 0.6011], ["O", 0.6362, 0.6336, 0.4891], ["O", 0.1334, 0.628, 0.4904], ["O", 0.3878, 0.5027, 0.7185], ["O", 0.0828, 0.6178, 0.7261], ["Al", 0.7281, 0.2225, 0.5671], ["Zr", 0.5138, 0.3808, 0.7394], ["Zr", 0.1351, 0.9609, 0.8799], ["O", 0.7782, 0.4694, 0.8084], ["Zr", 0.7523, 0.3908, 0.6475], ["O", 0.1708, 0.4764, 0.789], ["Zr", 0.1871, 0.2163, 0.9306], ["Zr", 0.9759, 0.491, 0.8091]]}, "definitions": "The barrier for holes is the channel's valence edge less the insulator's, and that for electrons is the insulator's conduction edge less the channel's. By our own rule, the glass's valence edge passes over one filled level for every 20 anions, which in oxides usually puts it 0.2 to 0.7 eV under the highest, and with nitrogen can put it further. Its conduction edge passes over up to as many empty levels that are spread over fewer than ten atoms.", "run_times": ["r²SCAN and HSE06 on the channel's crystal in our DFT code (8 atoms): 44 s on 16 vCPUs (Intel Xeon).", "melt, quench and vibrations of the glass with PET-MAD, 6 runs (116 atoms): 927 to 3,151 s each on 4 vCPUs (AMD EPYC, Intel Xeon).", "r²SCAN relaxation of the glass in our DFT code, 6 runs (116 atoms): 116 to 660 s each on 16 vCPUs (AMD EPYC, Intel Xeon).", "levels of the glass in our DFT code, once with HSE06 and twice with dielectric-dependent PBE0, 6 runs (116 atoms): 345 to 671 s each on 16 vCPUs (AMD EPYC, Intel Xeon).", "melt and quench of the insulator on the channel with PET-MAD, 10 runs (220 atoms): 418 to 1,483 s each on 16 vCPUs (AMD EPYC, Intel Xeon).", "r²SCAN relaxation of the stack in our DFT code, 10 runs (220 atoms): 241 to 523 s each on 16 vCPUs (Intel Xeon)."]}